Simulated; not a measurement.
{"formula": "FeRuO4", "space_group": "P2_1/c", "property": "relaxed structure and formation energy", "method": {"name": "r²SCAN+U (U = 2.5 eV on Fe)", "program": "dft", "known_error": "On oxides and halides with a U in our tests, it missed measured formation enthalpies by 0.03 eV per atom and volumes by 1% on average. Its competing phases and elements may have used any of our builds. Put on one zero, their energies agreed within 0.13 meV per atom in nine of ten, but about one magnetic run in fifty ended in another state."}, "notes": ["A learned potential took the relaxation's first steps, and DFT finished it. No distortion of lower symmetry was looked for, except any that an order of spins or orbitals brings, so the crystal may be unstable against one.", "The hull is built from a list of measured and predicted phases of these elements, in the same method. Most of those were relaxed by a learned potential and then loosely by DFT, which in a few left the potential's cell as it was.", "The energies of the metals with a U, and of O₂, F₂ and Cl₂, each have a shift that is fitted to measured formation enthalpies.", "A label such as O1 counts that element's sites, in the structure's order.", "The formation energy is relative to Fe's fitted energy, hcp Ru and O₂'s fitted energy.", "Our list of phases has no other structure of this formula, so none was compared.", "The calculation leaves out spin–orbit coupling, which is strong on Ru, and can change or remove the moments, and with them the order and any gap.", "r²SCAN+U can choose the wrong magnetic order, or give one to a crystal that really has none."], "caution": "Some of these results are doubtful; see the notes after them.", "values": {"formation_energy_eV_per_atom": -1.389, "energy_above_hull_meV_per_atom": 0, "band_gap_eV": 0.4, "gap_is_direct": false, "least_direct_gap_eV": 0.47, "density_g_per_cm3": 5.81, "volume_Å3_per_atom": 10.53, "magnetic_order": "antiferromagnetic", "kind_of_order_is_decided_in_this_method": true, "net_moment_μB_per_formula_unit": 0.0, "dimensions_of_bonding": 3, "is_polar": false, "nearest_neighbours_Å": {"Ru–O": 1.92, "Fe–O": 1.97}, "neighbours": {"Fe": "6 O (2 at 1.97 and 4 at 2.02 Å) [FeO₆ octahedron, angles 78 to 102°]", "Ru": "6 O (2 at 1.92 and 4 at 1.95 Å) [RuO₆ octahedron, angles 83 to 97°]", "O1": "1 Ru at 1.92 Å and 2 Fe at 1.97 and 2.02 Å", "O2": "2 Ru at 1.95 Å and 1 Fe at 2.02 Å"}, "shortest_distances_of_other_pairs_Å": {"Fe–Ru": 3.02, "Fe–Fe": 3.57, "Ru–Ru": 3.57}, "lowest_mixture_of_other_formulas": [{"formula": "FeRu2O6", "space_group": "P4_2/mnm", "share_of_atoms": 0.75, "formation_energy_eV_per_atom": -1.363, "structure_is_by_analogy": true}, {"formula": "Fe2O3", "space_group": "R-3c", "share_of_atoms": 0.208, "formation_energy_eV_per_atom": -1.703, "structure_is_from": "the Materials Project"}, {"formula": "O2", "share_of_atoms": 0.042}], "energy_above_that_mixture_meV_per_atom": -12}, "structure": {"cell": {"a": 5.486, "b": 4.571, "c": 5.484, "beta": 113.27}, "sites": [["Fe", "2a", 0, 0, 0], ["Ru", "2d", 0.5, 0, 0.5], ["O", "4e", 0.1616, 0.1924, 0.3592], ["O", "4e", 0.3539, 0.7064, 0.6623]], "relaxed_in": "r²SCAN+U (U = 2.5 eV on Fe)", "before_relaxation": {"source": "a calculated one from the Alexandria database", "space_group": "P2_1/c", "cell": {"a": 5.54, "b": 4.589, "c": 5.533, "beta": 112.71}, "sites": [["Fe", "2a", 0, 0, 0], ["Ru", "2d", 0.5, 0, 0.5], ["O", "4e", 0.1622, 0.1964, 0.3554], ["O", "4e", 0.3529, 0.7095, 0.6608]]}}, "notes_on_the_results": {"notes": ["Through its 6 O, Fe shares edges with 2 Ru, and corners with 4 Fe (Fe–O–Fe 127°) and 4 Ru. Through its 6 O, Ru shares edges with 2 Fe, and corners with 4 Fe and 4 Ru (Ru–O–Ru 133°).", "The relaxed crystal is itself among the listed phases, one from Alexandria.", "Occupations of the d shells' natural orbitals, out of 1 for each spin, with U = 2.5 eV on Fe: Fe, majority 1.00, 0.99 × 3, 0.97 and minority 0.26 × 2, 0.13, 0.10, 0.06.", "The electrons with a U may settle in several states, and this is the lowest that a search found in this cell.", "The band gap is indirect, from the zone-boundary point k = (0, 0.5, 0) to Γ. The least direct gap lies at the zone-boundary point k = (0, 0.5, 0). Here k is in the reciprocal axes of the conventional cell.", "The crystal has moments on Ru, which has no U, and in our tests on such compounds the gap in r²SCAN+U was typically a third of HSE06's."]}, "run_times": {"relaxation_and_ground_state": ["The learned potential PET-OMat, first guess at the structure, which DFT may not use (12 atoms): 11 s on 4 vCPUs (AMD EPYC).", "r²SCAN+U single point, 12 runs (12 atoms): from 8 s (150 k-points, light settings) to 20 s (180 k-points, spin-polarised, light settings) on 4 vCPUs, summing to 2.8 min.", "r²SCAN+U single point, 23 runs (spin-polarised): from 7 s (12 atoms, 150 k-points, light settings) to 38 s (12 atoms, 720 k-points) on 16 vCPUs, summing to 6.0 min.", "r²SCAN+U search for the lowest filling of the orbitals, 3 runs (12 atoms, 24 k-points, spin-polarised, light settings): 12 to 46 s each on 4 vCPUs (AMD EPYC), summing to 1.7 min.", "r²SCAN+U relaxation, 6 runs (spin-polarised): from 20 s (12 atoms, 150 k-points, 6 steps) to 45 s (24 atoms, 80 k-points, 7 steps) on 16 vCPUs (AMD EPYC), summing to 3.2 min.", "r²SCAN+U single point (12 atoms, 72 k-points, spin-polarised): 2.3 min on 4 vCPUs (AMD EPYC).", "r²SCAN+U single point with band energies, 4 runs (12 atoms, 288 k-points, spin-polarised): from 14 s (bands at 30 k-points) to 31 s (bands at 466 k-points) on 16 vCPUs (AMD EPYC), summing to 81 s.", "Together these used 3.3 vCPU-hours."]}}